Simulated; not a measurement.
{"title": "First ligand exchange, on hydroxylated α-Al₂O₃(0001), with 15.3 bridging OH per nm²: Si₃H₈ binds at O–H and loses SiH₃ as SiH₄", "sort": "first ligand exchange", "process": "Steps of this sort occur in a precursor's half-cycle of atomic layer deposition. These molecules and this surface are one of many combinations that were calculated for comparison, and need not be a working process.", "equation": "O–H* + Si₃H₈ → O–SiH₂(SiH₃)* + SiH₄", "notation": "A star marks what is bound to the surface. SiH₃ is silyl.", "surface": "hydroxylated α-Al₂O₃(0001), with 15.3 bridging OH per nm²", "molecules": ["Si₃H₈, trisilane", "SiH₄, silane"], "series": [{"series": "on several surfaces: Si₃H₈ binds at X–H and loses SiH₃ as SiH₄", "what_changes": "the surface", "here": "hydroxylated α-Al₂O₃(0001), with 15.3 bridging OH per nm²"}, {"series": "on hydroxylated α-Al₂O₃(0001), with 15.3 bridging OH per nm²: SiH₂L₂ binds at O–H and loses L as HL", "what_changes": "the ligand L", "here": "SiH₃"}, {"series": "on hydroxylated α-Al₂O₃(0001), with 15.3 bridging OH per nm²: a precursor of Si binds at O–H and loses SiH₃ as SiH₄", "what_changes": "the rest of the precursor", "here": "Si₃H₈"}], "method": {"slab": "The slab was cut from the bulk crystal, with 4 Al–O₃–Al layers, of which the lowest is held. Each outer Al was replaced by three H. Its back is bare and relaxed. The cell has r²SCAN+rVV10's own lattice constants. For this record DFT relaxed all but the 35 held atoms of the slab's 154 (Al₄₉H₂₁O₈₄), in a periodic cell of 12.58 by 12.58 Å at 120° (1.37 nm²) that is 25 Å high. Any DFT that went into making the slab beforehand, as for its lattice constants, was done in our DFT code, another plane-wave PAW code.", "dft": "Plane-wave PAW DFT in VASP 6.6.1, with a cutoff of 500 eV, the Γ point alone, Gaussian smearing of 0.01 eV and a dipole correction. Each gas is one molecule in a box, at the same cutoff. The PAW datasets are VASP's Al, H_GW, O_GW_new and Si, whose projectors are applied in real space on slabs. Structures were converged on r²SCAN+rVV10's own forces, to 0.03 eV/Å unless a doubt says otherwise, by our optimiser, in which a learned potential only chooses the next point. Each energy is then a single point from a fresh start, with its total moment held at a whole number. Where a closed shell on a slab had orbitals that polarise easily, or a narrow gap, a start with opposed moments was tried too, and a triplet if that won, if the gap was narrow or, in r²SCAN+rVV10, if one atom had filled and empty levels close together. A molecule with a small gap was tried at other total moments. Other methods began from r²SCAN+rVV10's moments, and on a slab kept an open shell's total. The lowest state is given, and that search can miss a lower one. The values in HSE06-D3(BJ), rev-vdW-DF2 and RPBE are such single points on r²SCAN+rVV10's structures, and not those methods' own minima or saddles. RPBE has no dispersion term, so can put a state that dispersion binds, as it does a large adsorbed molecule, far too high. Short launches in RPBE start each run, seed its spins, and print the charges of r²SCAN+rVV10's orbitals, which they then hold still. Their energies and forces, of which VASP can warn, aren't used.", "search": "Paths were searched with the potential PET-MAD (PET-MAD-S 1.6, learned from r²SCAN without spin), with D3(BJ) added. From 18 choices of reacting atoms it relaxed 224 poses with the bonds half made, tried to climb from 32 of them to saddles, and drove the bonds from 20 other starts, and found 36 paths, repeats included. The choices were of these sorts: at an OH bonded to two Al, with that group's own hydrogen; at an OH bonded to two Al, with the proton of a neighbour, an OH bonded to two Al. A second learned potential made 181 further searches for saddles and relaxed 200 poses of the adsorbed gas. The path that is given began as the second potential's proposal. 5 of the lowest paths were then tried in DFT. The record gives one that runs downhill from the gas if there is one, and otherwise the lowest, preferring those without side reactions. Each saddle has a negative curvature in DFT, and was followed down on both sides. A lower path, or another reaction altogether, may exist. Any barrier between the gas and the path's start wasn't searched for in DFT.", "zero_point_terms": "They are harmonic, from the vibrations of 18 atoms at and around the reacting bonds, with all the others held. Each is for r²SCAN+rVV10's own states, and needn't suit a method whose value is between others. DFT's are from central differences of 0.03 Å, which soften the turning of an X–H, so that a free H₂'s or HF's reads up to about 200i cm⁻¹. "}, "known_errors": ["This sort of step missed our check against measurements. Against 4 measured apparent activation energies, of silanes with silica's OH and of water with Al–CH₃, with zero-point terms added, r²SCAN+rVV10 was off by 0.27 eV on average (31% of their mean size), and too low in 2. On the same structures the error was 0.26 eV (30%) in HSE06-D3(BJ), 0.28 eV (33%) in rev-vdW-DF2, 0.48 eV (56%) in RPBE. Of 5 differences over 0.3 eV between those cases, r²SCAN+rVV10 had the right sign in 3, and was off by 0.45 eV (55%) on average. One reference was measured in supercritical CO₂, and one is our slope through two measured rates. No barrier of a metal precursor, or on a nitride, was checked. As a rough test of energies, one molecule's ligand exchanges in r²SCAN+rVV10 released this share of a whole cycle's measured heat, which includes the film's condensation: 72% for Al₂O₃. These checks, and any counts of repeated searches, are from calculations in our DFT code, another code. On our DFT code's structures for 81 cases, VASP's barriers and energies differed from that code's by a mean 0.016 eV in r²SCAN+rVV10 (1.4% of their mean size), by 0.009 eV or less in HSE06-D3(BJ) and RPBE (under 1%), and by 0.031 eV in rev-vdW-DF2 (3%). In the 38 quickest of 64 cases that were repeated whole, r²SCAN+rVV10's values differed by a median 0.013 eV (1%). But three of those searches ended with another path or site, and had values up to fourfold, or 1.5 eV, apart.", "In 97 random steps of this kind, searched with one potential, a second search with twice the tries found a path more than 0.1 eV lower, or one with no barrier, in 16, where barriers averaged 0.9 eV. Three slower ones hadn't ended, and neither search can find a mechanism that wasn't among its routes.", "In our DFT code, a finer k-mesh moved barriers and reaction energies by under 0.01 eV on average (under 1%), and by 0.17 eV at most.", "Energies are electronic ones, extrapolated to no smearing, with no zero-point, thermal or entropy terms and no spin–orbit coupling. They hold for this slab and coverage, and the slab's size wasn't varied for this case."], "reacting_bonds": {"site_and_mechanism": "at an OH bonded to two Al, with the proton of a neighbour, an OH bonded to two Al", "bonds_to_form": ["H134–Si158", "Si155–O128"], "bonds_to_break": ["O113–H134", "Si155–Si158"]}, "outcome": "Two saddles were found on the path.", "values": [{"quantity": "barrier", "definition": "The energy of saddle 1 less that of the path's start. It's the path's largest rise from a minimum to a later saddle. In HSE06-D3(BJ), another of the path's saddles or minima gives a larger value, which is the one given.", "eV": {"r²SCAN+rVV10": 1.53, "HSE06-D3(BJ)": 1.49, "rev-vdW-DF2": 1.46, "RPBE": 1.94}, "agreement": "The slab's 3 methods with dispersion span 0.07 eV, or 5% of r²SCAN+rVV10's value.", "zero_point_term_to_add_eV": {"r²SCAN+rVV10": -0.08}}, {"quantity": "saddle's energy from the gas", "definition": "The energy of saddle 1 less that of the reactants apart. It's negative where the saddle lies below the gas's level. In HSE06-D3(BJ), another of the path's saddles or minima gives a larger value, which is the one given.", "eV": {"r²SCAN+rVV10": 0.99, "HSE06-D3(BJ)": 0.79, "rev-vdW-DF2": 0.96, "RPBE": 2.32}, "agreement": "The slab's 3 methods with dispersion agree on the sign, and span 0.20 eV, or 20% of r²SCAN+rVV10's value. RPBE, without dispersion, has the same sign as r²SCAN+rVV10.", "zero_point_term_to_add_eV": {"r²SCAN+rVV10": -0.04}}, {"quantity": "reverse barrier", "definition": "The energy of saddle 1 less that of the path's end. It's the largest such rise on the way back from the path's end. In HSE06-D3(BJ), another of the path's saddles or minima gives a larger value, which is the one given.", "eV": {"r²SCAN+rVV10": 0.82, "HSE06-D3(BJ)": 0.73, "rev-vdW-DF2": 0.88, "RPBE": 0.96}, "agreement": "The slab's 3 methods with dispersion span 0.15 eV, or 18% of r²SCAN+rVV10's value.", "zero_point_term_to_add_eV": {"r²SCAN+rVV10": 0.02}}, {"quantity": "largest rise", "definition": "Each method's own largest rise from one state to a later one, between the reactants and the products, among the states that it calculated. In r²SCAN+rVV10 it's from the path's start to saddle 1.", "eV": {"r²SCAN+rVV10": 1.53, "HSE06-D3(BJ)": 1.49, "rev-vdW-DF2": 1.46, "RPBE": 2.32}, "agreement": "The slab's 3 methods with dispersion span 0.07 eV, or 5% of r²SCAN+rVV10's value.", "zero_point_term_to_add_eV": {"r²SCAN+rVV10": -0.08}}, {"quantity": "adsorption energy", "definition": "The energy of the path's start less that of the reactants apart. It's negative where the gas binds, before it reacts. Only places near the reacting sites were searched.", "eV": {"r²SCAN+rVV10": -0.54, "HSE06-D3(BJ)": -0.71, "rev-vdW-DF2": -0.5, "RPBE": 0.38}, "agreement": "The slab's 3 methods with dispersion agree on the sign, and span 0.21 eV, or 39% of r²SCAN+rVV10's value. RPBE, without dispersion, has the opposite sign to r²SCAN+rVV10.", "zero_point_term_to_add_eV": {"r²SCAN+rVV10": 0.04}}, {"quantity": "reaction energy", "definition": "The energy of the products apart less that of the reactants apart. It's negative where the step releases energy. The surface after was relaxed from this path's end, and may not be in its lowest form.", "eV": {"r²SCAN+rVV10": 0.48, "HSE06-D3(BJ)": 0.44, "rev-vdW-DF2": 0.38, "RPBE": 1.21}, "agreement": "The slab's 3 methods with dispersion agree on the sign, and span 0.10 eV, or 21% of r²SCAN+rVV10's value. RPBE, without dispersion, has the same sign as r²SCAN+rVV10.", "zero_point_term_to_add_eV": {"r²SCAN+rVV10": -0.09}}, {"quantity": "reaction energy to the lowest product found", "definition": "The same equation's energy, to the lowest product of a separate search over sites and conformers, which a learned potential proposed and DFT relaxed. No path to that product was calculated. This case's series take this value. Its route or site, before it relaxed: at an OH bonded to two Al, with the proton of a neighbour, an OH bonded to two Al. In it O114 is bonded to Si155, Al110 and Al100; O124 is bonded to H135, Al110 and Al103; H135 is bonded to O124; Si155 is bonded to H156, H157, O114 and Si158.", "eV": {"r²SCAN+rVV10": -1.17, "HSE06-D3(BJ)": -1.22, "rev-vdW-DF2": -1.11, "RPBE": -0.27}, "agreement": "The slab's 3 methods with dispersion agree on the sign, and span 0.11 eV, or 9% of r²SCAN+rVV10's value. RPBE, without dispersion, has the same sign as r²SCAN+rVV10."}, {"quantity": "reaction energy before anything leaves", "definition": "The energy of the path's end less that of the reactants apart.", "eV": {"r²SCAN+rVV10": 0.17, "HSE06-D3(BJ)": 0.05, "rev-vdW-DF2": 0.08, "RPBE": 1.36}, "agreement": "The slab's 3 methods with dispersion agree on the sign, and span 0.12 eV, or 71% of r²SCAN+rVV10's value. RPBE, without dispersion, has the same sign as r²SCAN+rVV10.", "zero_point_term_to_add_eV": {"r²SCAN+rVV10": -0.05}}, {"quantity": "desorption energy of what leaves", "definition": "The energy of the products apart less that of the path's end. It includes the surface's relaxation afterwards, and no barrier to it was searched for.", "eV": {"r²SCAN+rVV10": 0.31, "HSE06-D3(BJ)": 0.39, "rev-vdW-DF2": 0.3, "RPBE": -0.15}, "agreement": "The slab's 3 methods with dispersion agree on the sign, and span 0.09 eV, or 29% of r²SCAN+rVV10's value. RPBE, without dispersion, has the opposite sign to r²SCAN+rVV10.", "zero_point_term_to_add_eV": {"r²SCAN+rVV10": -0.04}}], "rate_constants": {"about": "log₁₀ of rates in s⁻¹ over one saddle at one site, by harmonic transition-state theory. Each takes its method's energies, and r²SCAN+rVV10's quantum vibrations of the atoms that the zero-point terms cover, with those under 50 cm⁻¹ raised to that. The spread is that of the methods with dispersion. It isn't the whole error, since tunnelling, other paths, anharmonic motion and the other atoms' entropy are left out. None is given where a barrier is too low for the theory, or from a molecule that the method binds by under 3kT. They haven't been checked against measurements, and aren't rates of growth or etching.", "tables": [{"of": "From the gas over saddle 1. It's for a free site and an ideal gas at 1 Torr, and holds while adsorbed molecules mostly desorb again. None is given where they would mostly fill the site. In HSE06-D3(BJ) another saddle or minimum gives a larger rise, so there the step is probably slower.", "rates": [{"celsius": 100, "log10_per_second": {"r²SCAN+rVV10": -13.5, "HSE06-D3(BJ)": -9.9, "rev-vdW-DF2": -13.1, "RPBE": -31.4}, "spread_in_decades": 3.6}, {"celsius": 200, "log10_per_second": {"r²SCAN+rVV10": -10.7, "HSE06-D3(BJ)": -7.9, "rev-vdW-DF2": -10.4, "RPBE": -24.8}, "spread_in_decades": 2.8}, {"celsius": 300, "log10_per_second": {"r²SCAN+rVV10": -8.8, "HSE06-D3(BJ)": -6.5, "rev-vdW-DF2": -8.6, "RPBE": -20.5}, "spread_in_decades": 2.3}, {"celsius": 400, "log10_per_second": {"r²SCAN+rVV10": -7.5, "HSE06-D3(BJ)": -5.5, "rev-vdW-DF2": -7.3, "RPBE": -17.4}, "spread_in_decades": 2.0}]}, {"of": "From the path's start over saddle 1. The molecule can desorb instead, so this doesn't rank gases by how readily they react. In HSE06-D3(BJ) another saddle or minimum gives a larger rise, so there the step is probably slower.", "rates": [{"celsius": 100, "log10_per_second": {"r²SCAN+rVV10": -7.7, "HSE06-D3(BJ)": -6.4, "rev-vdW-DF2": -6.9, "RPBE": null}, "spread_in_decades": 1.3}, {"celsius": 200, "log10_per_second": {"r²SCAN+rVV10": -3.6, "HSE06-D3(BJ)": -2.6, "rev-vdW-DF2": -2.9, "RPBE": null}, "spread_in_decades": 1.0}, {"celsius": 300, "log10_per_second": {"r²SCAN+rVV10": -0.9, "HSE06-D3(BJ)": -0.1, "rev-vdW-DF2": -0.4, "RPBE": null}, "spread_in_decades": 0.8}, {"celsius": 400, "log10_per_second": {"r²SCAN+rVV10": 1.0, "HSE06-D3(BJ)": 1.7, "rev-vdW-DF2": 1.4, "RPBE": null}, "spread_in_decades": 0.7}]}, {"of": "Backwards from the path's end over saddle 1. The molecule can desorb instead, so this doesn't rank gases by how readily they react. In HSE06-D3(BJ) another saddle or minimum gives a larger rise, so there the step is probably slower.", "rates": [{"celsius": 100, "log10_per_second": {"r²SCAN+rVV10": 0.0, "HSE06-D3(BJ)": 1.9, "rev-vdW-DF2": -0.9, "RPBE": null}, "spread_in_decades": 2.8}, {"celsius": 200, "log10_per_second": {"r²SCAN+rVV10": 2.3, "HSE06-D3(BJ)": 3.9, "rev-vdW-DF2": 1.7, "RPBE": null}, "spread_in_decades": 2.2}, {"celsius": 300, "log10_per_second": {"r²SCAN+rVV10": 3.9, "HSE06-D3(BJ)": 5.1, "rev-vdW-DF2": 3.3, "RPBE": null}, "spread_in_decades": 1.8}, {"celsius": 400, "log10_per_second": {"r²SCAN+rVV10": 5.0, "HSE06-D3(BJ)": 6.0, "rev-vdW-DF2": 4.5, "RPBE": null}, "spread_in_decades": 1.5}]}]}, "notes": ["Where two minima follow each other on the path, the saddle between them wasn't located. They can differ in conformation or in bonding.", "HSE06-D3(BJ)'s exact exchange is on VASP's coarser grid (PRECFOCK = Fast). "], "states": {"about": "All of these are r²SCAN+rVV10's, unless a key names another method. An atom's number is its place in the cell, and a bonded neighbour is any atom within about 1.3 times the sum of the covalent radii, which at a saddle can be a mere contact. Energies count from the surface before the step, with any arriving gas far away. An imaginary wavenumber is from DFT's curvature along a direction that the optimiser's model gave, so its size is roughly a lower limit. Stiff vibrations are the harmonic ones above 1300 cm⁻¹, of the atoms around the reacting bonds alone. A slab's gap and edges are those of the whole thin slab at its k-points, surface states and underside included, so they aren't the material's own. Where a molecule has no bound empty level, its LUMO is a state of its box. The dipole is the whole cell's, and is positive where its positive end is on top. Bader's charges are left out where their basins were doubtful, and on a slab with covalent bonds between like atoms, where their signs can mislead. Hirshfeld's are on another scale, and are usually several times smaller. ", "in_order": [{"state": "the surface before the step", "is": "a minimum", "lengths_Å": {"O113–H134": 0.96}, "stiff_vibrations_per_cm": [3583, 3807], "bonded_neighbours_Å": {"O113": "H134 0.96, Al109 1.83, Al99 1.94", "O128": "H151 0.97, Al109 1.82, Al100 1.92", "H134": "O113 0.96"}, "hirshfeld_charges_e": {"O113": -0.26, "O128": -0.3, "H134": 0.15}, "gap_eV": {"r²SCAN+rVV10": 4.97, "HSE06-D3(BJ)": 5.65}, "band_edges_from_the_vacuum_eV": {"r²SCAN+rVV10": {"highest_filled": -5.57, "lowest_empty": -0.6}, "HSE06-D3(BJ)": {"highest_filled": -6.32, "lowest_empty": -0.67}}, "dipole_e_Å": 0.85}, {"state": "the arriving gas", "is": "a molecule of Si₃H₈", "lengths_Å": {"Si155–Si158": 2.33}, "stiff_vibrations_per_cm": [2191, 2200, 2205, 2210, 2218, 2220, 2220, 2224], "bonded_neighbours_Å": {"Si155": "H156 1.49, H157 1.49, Si158 2.33, Si162 2.33", "Si158": "H160 1.48, H161 1.48, H159 1.48, Si155 2.33"}, "hirshfeld_charges_e": {"Si155": 0.14, "Si158": 0.21}, "homo_lumo_gap_eV": {"r²SCAN+rVV10": 6.36, "HSE06-D3(BJ)": 6.9}}, {"state": "the path's start", "is": "a minimum", "energy_eV": -0.54, "lengths_Å": {"H134–Si158": 3.59, "Si155–O128": 3.58, "O113–H134": 0.96, "Si155–Si158": 2.33}, "bonded_neighbours_Å": {"O113": "H134 0.96, Al109 1.82, Al99 1.93", "O128": "H151 0.97, Al109 1.82, Al100 1.92", "H134": "O113 0.96", "Si155": "H157 1.48, H156 1.49, Si158 2.33, Si162 2.34", "Si158": "H160 1.48, H161 1.49, H159 1.49, Si155 2.33"}, "hirshfeld_charges_e": {"O113": -0.26, "O128": -0.28, "H134": 0.14, "Si155": 0.15, "Si158": 0.22}, "gap_eV": {"r²SCAN+rVV10": 4.76, "HSE06-D3(BJ)": 5.66}, "dipole_e_Å": 0.59}, {"state": "saddle 1", "is": "a saddle", "energy_eV": 0.99, "lengths_Å": {"H134–Si158": 2.28, "Si155–O128": 1.77, "O113–H134": 0.99, "Si155–Si158": 2.94}, "angles_deg": {"O113–H134–Si158": 154, "Si155–Si158–H134": 68, "Si158–Si155–O128": 104}, "bonded_neighbours_Å": {"O113": "H134 0.99, Al109 1.77, Al99 1.88", "O128": "H151 1.00, Si155 1.77, Al109 1.95, Al100 2.34", "H134": "O113 0.99", "Si155": "H156 1.50, H157 1.53, O128 1.77, Si162 2.32", "Si158": "H161 1.50, H160 1.51, H159 1.52"}, "hirshfeld_charges_e": {"O113": -0.28, "O128": -0.17, "H134": 0.09, "Si155": 0.27, "Si158": 0.05}, "gap_eV": {"r²SCAN+rVV10": 3.27, "HSE06-D3(BJ)": 3.62}, "dipole_e_Å": -0.17, "other_bonds_since_the_reactants": "Al100–O128 parted"}, {"state": "intermediate 1", "is": "a minimum", "energy_eV": 0.93, "lengths_Å": {"H134–Si158": 2.31, "Si155–O128": 1.74, "O113–H134": 1.01, "Si155–Si158": 3.53}, "other_bonds_since_the_reactants": "Al100–O128 parted"}, {"state": "intermediate 2", "is": "a minimum", "energy_eV": 0.82, "lengths_Å": {"H134–Si158": 2.34, "Si155–O128": 1.73, "O113–H134": 1.01, "Si155–Si158": 3.96}, "other_bonds_since_the_reactants": "Al100–O128 parted"}, {"state": "saddle 2", "is": "a saddle", "energy_eV": 0.98, "lengths_Å": {"H134–Si158": 1.89, "Si155–O128": 1.72, "O113–H134": 1.21, "Si155–Si158": 3.74}, "angles_deg": {"O113–H134–Si158": 167, "Si155–Si158–H134": 55, "Si158–Si155–O128": 109}, "imaginary_wavenumber_per_cm": 867, "bonded_neighbours_Å": {"O113": "H134 1.21, Al109 1.78, Al99 1.92", "O128": "H151 1.01, Si155 1.72, Al109 1.95, Al100 2.40", "H134": "O113 1.21, Si158 1.89", "Si155": "H156 1.47, H157 1.49, O128 1.72, Si162 2.34", "Si158": "H161 1.50, H159 1.51, H160 1.51, H134 1.89"}, "hirshfeld_charges_e": {"O113": -0.31, "O128": -0.17, "H134": 0.02, "Si155": 0.34, "Si158": 0.06}, "gap_eV": {"r²SCAN+rVV10": 3.23, "HSE06-D3(BJ)": 3.69}, "dipole_e_Å": -0.21, "other_bonds_since_the_reactants": "Al100–O128 parted"}, {"state": "the path's end", "is": "a minimum", "energy_eV": 0.17, "lengths_Å": {"H134–Si158": 1.48, "Si155–O128": 1.71, "O113–H134": 2.9, "Si155–Si158": 4.8}, "bonded_neighbours_Å": {"O113": "Al109 1.75, Al99 1.87", "O128": "H151 1.01, Si155 1.71, Al109 1.95", "H134": "Si158 1.48", "Si155": "H156 1.47, H157 1.49, O128 1.71, Si162 2.33", "Si158": "H134 1.48, H160 1.48, H159 1.48, H161 1.49"}, "hirshfeld_charges_e": {"O113": -0.41, "O128": -0.17, "H134": -0.06, "Si155": 0.33, "Si158": 0.29}, "gap_eV": {"r²SCAN+rVV10": 4.48, "HSE06-D3(BJ)": 5.15}, "dipole_e_Å": 0.39, "other_bonds_since_the_reactants": "Al100–O128 parted"}, {"state": "the surface after the step", "is": "a minimum", "lengths_Å": {"Si155–O128": 1.71}, "stiff_vibrations_per_cm": [1348, 2147, 2162, 2206, 2236, 2291, 2925], "bonded_neighbours_Å": {"O113": "Al109 1.75, Al99 1.87", "O128": "H151 1.01, Si155 1.71, Al109 1.95", "Si155": "H156 1.47, H157 1.50, O128 1.71, Si162 2.33"}, "hirshfeld_charges_e": {"O113": -0.41, "O128": -0.17, "Si155": 0.33}, "gap_eV": {"r²SCAN+rVV10": 4.48, "HSE06-D3(BJ)": 5.18}, "band_edges_from_the_vacuum_eV": {"r²SCAN+rVV10": {"highest_filled": -5.27, "lowest_empty": -0.79}, "HSE06-D3(BJ)": {"highest_filled": -6.04, "lowest_empty": -0.86}}, "dipole_e_Å": 0.43, "other_bonds_since_the_reactants": "Al100–O128 parted"}, {"state": "the leaving gas", "is": "a molecule of SiH₄", "lengths_Å": {"H134–Si158": 1.48}, "stiff_vibrations_per_cm": [2233, 2243, 2244, 2244], "bonded_neighbours_Å": {"H134": "Si158 1.48", "Si158": "H159 1.48, H134 1.48, H161 1.48, H160 1.48"}, "hirshfeld_charges_e": {"H134": -0.07, "Si158": 0.29}, "homo_lumo_gap_eV": {"r²SCAN+rVV10": 8.76, "HSE06-D3(BJ)": 9.01}}]}, "structures": {"about": "Positions in Å of the reacting groups and the atoms that hold them, with the vacuum along +z. The slab is periodic in its plane, so two bonded atoms may be printed a cell apart. The minima and saddles are r²SCAN+rVV10's.", "the path's start": "Al99 2.70 0.51 11.39; Al100 1.81 5.18 11.39; Al109 3.60 3.11 11.73; O113 2.48 1.98 12.61; O128 3.18 4.64 12.62; H134 2.87 1.72 13.45; H151 3.93 5.26 12.65; Si155 4.41 4.44 15.97; H156 4.78 5.04 17.28; H157 4.87 5.36 14.91; Si158 2.09 4.22 15.91; H159 1.42 5.43 15.34; H160 1.66 3.05 15.10; H161 1.55 4.04 17.29; Si162 5.40 2.32 15.84; H163 5.51 1.80 17.24; H164 6.76 2.36 15.25; H165 4.55 1.36 15.09", "saddle 1": "Al99 2.69 0.49 11.43; Al100 1.74 5.21 11.31; Al109 3.64 3.04 11.70; O113 2.48 2.00 12.54; O128 3.38 4.60 12.85; H134 2.38 2.08 13.52; H151 4.18 5.17 12.63; Si155 3.40 4.64 14.62; H156 2.16 5.29 15.13; H157 4.30 5.88 14.69; Si158 1.32 2.73 15.42; H159 0.05 3.52 15.13; H160 0.76 1.33 15.55; H161 1.58 3.13 16.84; Si162 4.77 3.09 15.68; H163 4.46 3.17 17.13; H164 6.22 3.44 15.51; H165 4.55 1.70 15.21", "saddle 2": "Al99 2.65 0.53 11.45; Al100 1.74 5.23 11.26; Al109 3.63 3.02 11.72; O113 2.41 2.05 12.59; O128 3.47 4.62 12.83; H134 2.22 1.78 13.75; H151 4.32 5.13 12.63; Si155 3.36 4.53 14.54; H156 1.94 4.30 14.88; H157 3.70 5.92 14.97; Si158 1.51 1.41 15.45; H159 0.22 2.15 15.69; H160 1.08 -0.02 15.71; H161 2.30 1.73 16.69; Si162 4.93 3.11 15.52; H163 4.74 3.27 16.99; H164 6.29 3.63 15.20; H165 4.84 1.67 15.17", "the path's end": "Al99 2.64 0.57 11.48; Al100 1.74 5.23 11.25; Al109 3.59 2.99 11.72; O113 2.37 2.06 12.57; O128 3.45 4.59 12.83; H134 1.05 1.47 15.08; H151 4.31 5.10 12.68; Si155 3.26 4.32 14.51; H156 1.85 4.01 14.81; H157 3.55 5.67 15.08; Si158 -0.30 1.32 15.67; H159 -1.17 2.46 15.30; H160 -0.94 0.05 15.25; H161 -0.19 1.32 17.15; Si162 4.77 2.83 15.45; H163 4.48 2.90 16.92; H164 6.17 3.28 15.27; H165 4.61 1.41 15.04"}, "run_times": ["search for the step's paths with the learned potential PET-MAD and D3(BJ) (165 atoms): 9,301 s on 16 vCPUs (AMD EPYC).", "first guesses at the step's saddles with the learned potential PET-MAD and D3(BJ) (165 atoms): 684 s on 16 vCPUs (AMD EPYC).", "searches for saddles and their ends with a learned potential, and not DFT, 3 runs (165 atoms): 39 to 373 s each on one shared H100.", "turning groups about their bonds, with no energies: 5 s on 4 vCPUs (Intel Xeon).", "relaxations with a learned potential, and not DFT, 2 runs (160 to 165 atoms): 28 to 47 s each on one shared H100.", "checks of the proposed structures with the learned potential PET-MAD and D3(BJ), 2 runs (165 atoms): 47 to 221 s each on 8 vCPUs (AMD EPYC, Intel Xeon).", "r²SCAN+rVV10 relaxation in VASP, with the learned potential PET-MAD choosing the steps, 10 runs (154 to 165 atoms): 339 to 839 s each on 32 vCPUs (AMD EPYC, Intel Xeon).", "r²SCAN+rVV10 single point in VASP, after a rough start in RPBE, 16 runs (154 to 165 atoms): 291 to 469 s each on 32 vCPUs (AMD EPYC, Intel Xeon).", "r²SCAN+rVV10 relaxation of a molecule in VASP, with the learned potential PET-MAD choosing the steps, 3 runs (5 to 11 atoms): 119 to 138 s each on 8 vCPUs (AMD EPYC).", "r²SCAN+rVV10 single point of a molecule in VASP, after a rough start in RPBE, 3 runs (5 to 11 atoms): 97 to 106 s each on 8 vCPUs (AMD EPYC).", "r²SCAN+rVV10 search for saddles and their ends in VASP, with the learned potential PET-MAD choosing the steps (165 atoms): 9,070 s on 32 vCPUs (AMD EPYC).", "search for the lowest product with the learned potential PET-MAD and D3(BJ) (165 atoms): 588 s on 16 vCPUs (AMD EPYC).", "rev-vdW-DF2 single point in VASP, after a rough start in RPBE, 7 runs (154 to 165 atoms): 203 to 380 s each on 16 vCPUs (AMD EPYC).", "RPBE single point in VASP, after a rough start in RPBE, 7 runs (154 to 165 atoms): 178 to 341 s each on 16 vCPUs (AMD EPYC).", "HSE06-D3(BJ) single point in VASP, after a rough start in RPBE, 7 runs (154 to 165 atoms): 708 to 1,788 s each on 32 vCPUs (AMD EPYC, Intel Xeon).", "rev-vdW-DF2 single point of a molecule in VASP, after a rough start in RPBE, 2 runs (5 to 11 atoms): 47 to 90 s each on 8 vCPUs (AMD EPYC).", "RPBE single point of a molecule in VASP, after a rough start in RPBE, 2 runs (5 to 11 atoms): 26 to 52 s each on 8 vCPUs (AMD EPYC).", "HSE06-D3(BJ) single point of a molecule in VASP, after a rough start in RPBE, 2 runs (5 to 11 atoms): 37 to 57 s each on 8 vCPUs (AMD EPYC).", "r²SCAN+rVV10 force constants by finite differences in VASP, 6 runs (154 to 165 atoms): 7,474 to 12,745 s each on 32 vCPUs (AMD EPYC).", "r²SCAN+rVV10 force constants by finite differences in VASP, 2 runs (5 to 11 atoms): 939 to 2,807 s each on 8 vCPUs (AMD EPYC)."]}